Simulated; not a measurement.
{"material": "amorphous Si₈₇Mg₁₃ oxynitride with 80% N", "nominal_atomic_percent": {"Mg": 5.57, "N": 45.75, "O": 11.44, "Si": 37.25}, "how_its_cells_were_made": "The learned potential PET-MAD-S 1.6 cooled 6 melts of about 100 atoms (starting temperature 3800 to 4300 K) at 83 to 95 K/ps, with its pressure corrected to DFT's, to 45% of their starting temperature, and then to 300 K in a few ps. VASP, in r²SCAN+rVV10 without spin, then relaxed each glass's atoms and volume at 0 K. Springs kept the hot anions from pairing. So fast a quench leaves more disorder than a real glass has, and the composition may really crystallise or unmix.", "cell": "Number 2 of 6. One cell's values scatter about the glass's.", "atoms_in_the_cell": {"Mg": 5, "N": 46, "O": 12, "Si": 38}, "structure": {"method": "A learned potential's quench, last relaxed in r²SCAN+rVV10 by our DFT code.", "cubic_cell_side_angstrom": 10.499, "positions_angstrom": {"Mg": [[0.71, 1.33, 3.38], [8.27, 8.28, 10.48], [0.64, 5.49, 0.65], [5.73, 2.83, 6.69], [6.37, 6.21, 8.22]], "N": [[5.17, 8.81, 4.49], [1.23, 9.79, 9.79], [2.84, 1.27, 9.44], [9.26, 1.14, 5.79], [10.05, 7.61, 2.81], [0.39, 4.27, 4.72], [9.6, 4.11, 0.37], [8.97, 2.84, 8.29], [9.3, 9.68, 1.03], [10.44, 1.47, 10.26], [6.3, 9.71, 10.01], [7.64, 6.52, 1.21], [5.44, 7.95, 1.81], [1.71, 5.94, 2.34], [5.68, 2.56, 2.46], [0.95, 6.95, 5.14], [5.16, 6.19, 10.02], [4.88, 3.03, 10.38], [9.74, 5.56, 7.18], [0.9, 9.73, 5.81], [3.72, 9.82, 0.92], [1.96, 4.6, 6.55], [1.96, 1.89, 5.11], [10.29, 7.1, 9.79], [5.94, 9.23, 7.15], [8.09, 5.38, 9.13], [3.29, 8.14, 5.95], [7.81, 8.34, 3.16], [7.98, 7.8, 8.36], [7.59, 1.92, 0.07], [4.05, 3.24, 7.71], [1.38, 0.27, 1.88], [2.4, 8.52, 3.27], [6.13, 10.3, 2.26], [2.83, 4.9, 9.64], [0.67, 1.23, 7.6], [4.99, 2.16, 4.88], [3.81, 0.53, 3.37], [3.5, 0.25, 6.28], [4.5, 5.22, 1.7], [5.61, 1.16, 8.54], [9.6, 10.31, 3.77], [8.25, 0.19, 8.22], [6.97, 4.62, 6.85], [3.19, 3.92, 3.78], [9.51, 2.36, 3.12]], "O": [[2.52, 7.55, 9.88], [3.9, 6.13, 7.76], [6.88, 4.28, 0.87], [7.77, 6.28, 4.53], [5.81, 4.63, 4.37], [3.83, 9.4, 8.79], [8.28, 3.75, 4.85], [1.18, 7.89, 7.68], [9.16, 5.17, 2.81], [7.09, 0.99, 4.2], [3.92, 6.4, 3.94], [8.68, 8.99, 6.08]], "Si": [[0.19, 0.02, 0.73], [4.27, 4.58, 0.12], [0.51, 5.47, 5.97], [5.33, 9.94, 8.56], [3.58, 6.47, 9.34], [3.11, 4.6, 7.8], [5.8, 6.43, 1.18], [9.21, 6.62, 8.52], [9.21, 2.67, 10.13], [1.74, 0.64, 6.34], [8.2, 5.08, 0.35], [9.22, 9.11, 2.63], [4.56, 9.29, 6.05], [1.97, 3.65, 5.04], [7.2, 4.91, 5.16], [3.21, 5.41, 2.86], [9.36, 1.4, 7.45], [6.24, 8.81, 3.14], [6.28, 2.79, 0.89], [8.47, 4.4, 7.73], [8.66, 1.3, 4.13], [4.27, 2.2, 9.0], [7.74, 9.16, 7.4], [2.96, 10.13, 9.99], [9.76, 10.0, 5.42], [2.78, 10.01, 2.4], [1.61, 8.18, 6.13], [3.68, 7.93, 4.28], [1.12, 7.22, 3.31], [5.64, 1.07, 3.31], [7.12, 0.74, 9.46], [5.38, 9.48, 1.0], [1.17, 1.09, 9.16], [3.59, 1.23, 4.87], [1.06, 8.07, 9.28], [9.51, 3.9, 3.76], [8.49, 6.71, 3.03], [4.9, 3.45, 3.75]]}}, "density": {"method": "The volume that VASP's r²SCAN+rVV10 gave after the learned potential's quench.", "known_error": "It was 4% from the measured density (root mean square) in 45 oxide glasses and dense films.", "g_per_cm3": 2.91}, "thermal_conductivity": {"method": "Calculated by the harmonic theory of Allen and Feldman, in r²SCAN+rVV10 without spin, by our plane-wave PAW DFT code. That relaxed the cell's atoms again at its volume, to 0.003 eV/Å, and found its force constants by perturbation theory, at 500 eV and Γ. They were interpolated to 4×4×4 wavevectors, with the long-ranged forces of the Born charges. A mode's diffusivity sums its couplings to the others by the heat flux, and we gave that sum's delta function a Gaussian's standard deviation of 1.7 meV, which is four spacings of the lower half of the modes. The modes have Bose–Einstein statistics, and the structure is frozen at every temperature. Anharmonicity, the long free paths of sound waves, any electrons' heat and a film's interfaces are left out.", "known_error": "It usually reads low, and it failed its check on films. For about 55 bulk oxide glasses at room temperature, it gave a median 0.8 of the measured value, and 0.65 to 1.1 for eight in ten. About a quarter of those were measured as diffusivities, which we multiplied by our own heat capacities. For 19 oxide and nitride films the median was 0.8 too, but that range was 0.5 to 1.6, and it predicted the changes between one laboratory's films no better than assuming none. In–Zn and In–Ga–Zn oxides read 0.45 to 0.75, and no oxide of Hf or Zr could be checked. Other temperatures are nearly unchecked, and the cold values can be much lower still, as Si₃N₄'s was at 100 K.", "cautions": ["Some of these results are doubtful; see the notes after them."], "at_300_k_w_per_m_k": 1.26, "along_x_y_and_z_at_300_k_w_per_m_k": [1.31, 1.25, 1.21], "by_temperature_w_per_m_k": {"100 K": 0.47, "150 K": 0.753, "200 K": 0.971, "250 K": 1.13, "300 K": 1.26, "400 K": 1.43, "500 K": 1.53, "600 K": 1.6}, "notes_on_the_results": {"cautions": ["In this cell, halving or doubling the Gaussian changes the value at 100 K by 12%."]}}, "dielectric_response": {"method": "Perturbation theory in r²SCAN+rVV10 by our DFT code, on a shifted 2×2×2 mesh, with the ions' part from the harmonic modes at Γ. One soft mode can dominate that part in a cell.", "known_error": "These weren't themselves checked against measurements. In 356 oxide cells both constants were a median 2% above those of a method in VASP, whose static constant erred by about 25% against measured oxides. That one was 1.6 to 1.8 times too high for five of nine films with much La or Zr, and only 0.4 to 0.6 of the four highest measured constants, those of Nb₂O₅, SrTa₂O₆, LaLuO₃ and a bismuth borate.", "electronic_dielectric_constant": 3.67, "static_dielectric_constant": 8.99, "mean_born_charges_e": {"Mg": 2.1, "N": -2.36, "O": -1.98, "Si": 3.21}}, "run_times": ["r²SCAN+rVV10 relaxation, perturbation theory with a field and Allen–Feldman sums in our DFT code (101 atoms): 352 s on 16 vCPUs (AMD EPYC)."]}